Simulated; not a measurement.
{"formula": "TbAg2In", "space_group": "Fm-3m", "property": "surface energy and work function", "of": {"face": "(1 1 0)", "termination": "TbAg2In, with TbAg2In at 2.46 Å beneath it as cut"}, "method": {"name": "r²SCAN on a slab", "program": "our DFT code", "known_error": "In our r²SCAN tests, work functions were 0.2 eV too low on average and up to 0.7 (37 faces of 16 crystals), and five elements' mean surface energies within 21% of measurement; compounds' are untested."}, "notes": ["The surface stress is rough: in our test on one face of a metal, it went from 0.8 to 1.9 N/m with the mesh and the thickness.", "The cut breaks 11.7 Ag–Ag (3.48 Å), 11.7 Ag–In (3.01 Å), 11.7 Tb–Ag (3.01 Å) and 11.7 Tb–In (3.48 Å) bonds per nm², for the two new faces together.", "The slab is bare and stoichiometric. A learned potential (PET-OMat) chose its cut and starting positions, from which r²SCAN relaxed it. A reconstruction may have been missed, and no other thickness was tried.", "The remaining notes are on the crystal's structure and ground state.", "Tb is calculated as trivalent, with its 4f electrons held in the core, so their moment and levels are left out. Its PAW file is pslibrary's, regenerated with an added f projector that was set by agreement with VASP."], "values": {"surface_energy_J_per_m2": 1.17, "work_function_eV": 3.78, "tensile_surface_stress_averaged_over_directions_N_per_m": 1.6, "outer_atoms_move_out_from_slab_middle_A": {"Tb": 0.06, "Ag": 0.02, "In": -0.04}}, "structure": {"cell": {"a": 6.951}, "sites": [["Tb", "4a", 0, 0, 0], ["Ag", "8c", 0.25, 0.25, 0.25], ["In", "4b", 0.5, 0.5, 0.5]], "relaxed_in": "r²SCAN", "starting_structure": "a measured one from the Crystallography Open Database", "slab": {"atoms": 24, "thickness_A": 14.7, "surface_cell": {"a": 4.91, "b": 6.95, "gamma": 90.0}}}, "ground_state": {"method": "r²SCAN", "program": "our DFT code", "energy_above_hull_meV_per_atom": 0, "magnetic_order_without_4f_moments": "none"}, "run_times": {"this_property": ["The learned potential PET-OMat, first guess at the structure, which DFT may not use (4 atoms): 7 s on 4 vCPUs (AMD EPYC).", "The learned potential PET-OMat, screening and relaxations of candidate slabs, 3 runs (at most 112 atoms): from 30 s (1 face) to 1.9 min (8 faces) on 16 vCPUs (AMD EPYC), summing to 2.9 min.", "Our DFT code, r²SCAN relaxation in a fixed cell, 6 runs (cell with vacuum): from 25 s (16 atoms, 64 k-points, 4 steps) to 2.9 min (32 atoms, 40 k-points, 7 steps) on 16 vCPUs (Intel Xeon), summing to 8.4 min.", "Our DFT code, r²SCAN single point, 7 runs: from 28 s (16 atoms, 121 k-points, cell with vacuum) to 2.1 min (32 atoms, 77 k-points, cell with vacuum) on 16 vCPUs (Intel Xeon), summing to 7.4 min.", "Our DFT code, r²SCAN single point, 4 runs: from 49 s (4 atoms, 2,057 k-points) to 3.0 min (4 atoms, 2,376 k-points) on 4 vCPUs (Intel Xeon), summing to 7.0 min.", "Together these used 5.5 vCPU-hours.", "These runs were for 6 cuts of its faces together."]}}